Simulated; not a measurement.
{"formula": "Ba3Sn2", "space_group": "P4_32_12", "property": "point defect", "of": {"defect": "Ba vacancy", "site": ["Ba", "4a", 0.1765, 0.1765, 0]}, "method": {"name": "HSE06 supercell at one k-point, with the atoms held where r²SCAN left them after a search in PBEsol, and corrected for its size", "program": "VASP 6.6.1, with our DFT code for the band gap and the permittivities, and pydefect 0.10.1 for the correction"}, "notes": ["Charges from +2 to −2 were calculated, in a supercell of 80 atoms whose images lie 13.4 Å apart. There, at one mean-value k-point, away from Γ, VASP relaxed eleven defect structures with PBEsol, and then, with r²SCAN, the best at each charge that the defect held. A relaxation stops, often at its first step in the second functional, once it is predicted to gain under 4 meV more in the first or 8 meV in the second, and that gain is counted. One that runs out of steps may have up to 50 meV left. The size correction (after Kumagai and Oba) uses a static permittivity of 27 to 28 by axis. Of two sites it is on the one that is lowest at a charge of 0, by 0.07 eV in PBEsol. Its other charges were started only there, and on another site its levels may differ."], "caution": "Some of these results are doubtful; see the notes after them.", "structure": {"cell": {"a": 6.68, "c": 18.021}, "sites": [["Ba", "4a", 0.1765, 0.1765, 0], ["Ba", "8b", 0.0834, 0.3411, 0.386], ["Sn", "8b", 0.0851, 0.1723, 0.7974]], "relaxed_in": "r²SCAN", "starting_structure": "a calculated one from the Materials Project"}, "values": {"host_band_gap_eV": 0.75, "stable_charges": [0, -1, -2], "transition_levels": [{"charges": "0/-1", "above_valence_band_eV": null, "below_conduction_band_eV": null}, {"charges": "-1/-2", "above_valence_band_eV": null, "below_conduction_band_eV": null}]}, "ground_state": {"method": "r²SCAN", "program": "our DFT code", "energy_above_hull_meV_per_atom": 0, "magnetic_order": "none"}, "notes_on_the_results": {"notes": ["VASP then ran HSE06 on three of the defect's structures and on the perfect cell, with the atoms held. Those are the states that were stable in r²SCAN or might become so, and the hybrid hasn't tested any other charge. The valence-band top is the perfect cell's highest level, moved by r²SCAN's step from its k-point to the true top, and the gap of 0.8 eV is HSE06's by our DFT code. These values leave out spin–orbit coupling, which narrows the ground state's gap by 0.03 eV.", "A carrier is widely spread in the hybrid. In so small a cell its exchange with itself and the size correction then make its level too deep, so that isn't settled. In our tests such acceptors came out 0.15 to 0.35 eV deeper than measured.", "As the Fermi level rises through the gap, the defect's charge goes from 0 to −1, then −2. (0/−1) isn't settled, and came out 0.09 eV above the valence-band top and 0.66 eV below the conduction-band bottom. (−1/−2) isn't settled, and came out 0.20 eV above the valence-band top and 0.55 eV below the conduction-band bottom. No positive state was found to be stable in the gap.", "Counting from the valence-band top, the study from r²SCAN's energies, in the same gap, has (0/−1) at 0.05 eV; (−1/−2) at 0.16 eV.", "At a charge of 0, its 6 nearest Ba (at first 3.66 to 4.38 Å away) move by 0.2 to 0.5 Å inwards, and its 6 nearest Sn (at first 3.70 to 3.82 Å away) move about 0.15 Å outwards. At a charge of −1, with one unpaired electron and 37% of the atoms' spin on four Sn, its 6 nearest Ba (at first 3.66 to 4.38 Å away) move by 0.2 to 0.5 Å inwards, and its 6 nearest Sn (at first 3.70 to 3.82 Å away) move about 0.15 Å outwards. At a charge of −2, its 6 nearest Ba (at first 3.66 to 4.38 Å away) move by 0.2 to 0.5 Å inwards, and its 6 nearest Sn (at first 3.70 to 3.82 Å away) move about 0.15 Å outwards.", "At a charge of 0 and −1 a carrier has a wide orbital, which in so small a cell gains up to 0.04 eV too much by exchange with itself, so it may be bound that much less.", "The remaining notes are on the crystal's structure and ground state.", "At its size, the gap in r²SCAN is typically 20 to 40% too narrow, by our tests, and can be under half the real one."], "on_the_method": {"known_error": "This sort of defect wasn't checked systematically, but donors' levels deeper than 0.1 eV were 0.3 eV from measured ones on average, and anion vacancies' 0.5 eV."}}, "run_times": {"this_property": ["Our DFT code, r²SCAN single point (20 atoms, 16 k-points): 16 s on 4 vCPUs (Intel Xeon 6975P-C).", "Our DFT code, r²SCAN single point (20 atoms, 50 k-points): 36 s on 4 vCPUs (Intel Xeon 6975P-C).", "Our DFT code, HSE06 single point with band energies (20 atoms, 16 k-points, bands at 4 k-points): 4.9 min on 32 vCPUs (AMD EPYC).", "Our DFT code, r²SCAN single point with band energies (20 atoms, 36 k-points, bands at 4 k-points): 48 s on 4 vCPUs (Intel Xeon 6975P-C).", "Our DFT code, r²SCAN DFPT Γ-point phonons, permittivity and Born charges with their ground state (20 atoms, 50 k-points, further k-points of its own for the field's response): 5.9 min on 16 vCPUs (AMD EPYC).", "pydefect, finite-size charge corrections, 12 runs: 2 to 3 s each on 4 vCPUs, summing to 26 s.", "Its runs, timed or not, include those on the perfect crystal, and the semilocal search for the defect's structures."]}}